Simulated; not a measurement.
{"formula": "SrHfO3", "space_group": "I4/mcm", "property": "point defect", "of": {"defect": "Nb on Hf's site"}, "method": {"name": "r²SCAN supercell at one k-point, searched from several starting structures in PBEsol, relaxed in VASP, given its energies by single points in our DFT code, corrected for its size, and set against HSE06's band edges", "program": "VASP 6.6.1 for the supercells' structures, with our DFT code for their energies, our DFT code for the band edges and the permittivity, our DFT code for the search for higher spins, and pydefect 0.10.1 for the correction", "known_error": "Twenty donors' levels were 0.15 eV from measured ones on average, but the seven deeper than 0.1 eV were 0.4 off and the worst 1.4; formation energies were 0.5 eV off for Schottky and Frenkel pairs, nearly all in halides, and a like calculation of neutral oxygen vacancies was 0.8 eV off. All those tests but the oxygen vacancies' had VASP's energies for the supercells, and not our DFT code's. For those energies the cells weren't relaxed again in our DFT code, which would usually change the energies only slightly. A capture's relaxation and emission peak are more sensitive to that."}, "notes": ["Charges from +1 to −3 were calculated, in a supercell of 60 atoms whose images lie 10.0 Å apart. There, at one mean-value k-point, away from Γ, VASP relaxed 18 defect structures with PBEsol, and then, with r²SCAN, the best at each charge that the defect held. A relaxation stops, often at its first step in the second functional, once it is predicted to gain under 4 meV more in the first or 8 meV in the second, and that gain is counted. One that runs out of steps may have up to 50 meV left. The size correction (after Kumagai and Oba) uses a static permittivity of 26 to 38 by axis.", "Where Nb has a partly filled d or f shell, its levels are less sure, since r²SCAN misplaces such a shell.", "The remaining notes are on the crystal's structure and ground state.", "A real form can lie above another if it is made at high pressure or temperature. DFT can also misrank two forms, as r²SCAN puts rutile above anatase, and hcp Co above bcc.", "The gap in r²SCAN is typically 20 to 30% too narrow, by our tests.", "With spin–orbit coupling a gap in r²SCAN is usually too narrow, so it needn't be nearer the real one than the gap without."], "caution": "Some of these results are doubtful; see the notes after them.", "values": {"host_band_gap_eV": 5.72, "stable_charges": [1, 0, -1, -2], "further_charges_may_be_stable": true, "transition_levels": [{"charges": "+1/0", "above_valence_band_eV": 4.48, "below_conduction_band_eV": 1.24}, {"charges": "0/-1", "above_valence_band_eV": 4.88, "below_conduction_band_eV": 0.85}, {"charges": "-1/-2", "above_valence_band_eV": 5.39, "below_conduction_band_eV": 0.33}], "formation_energy_with_fermi_level_at_valence_band_top_eV": {"+1": -3.96, "0": 0.52, "-1": 5.39, "-2": 10.79}, "formation_energy_with_fermi_level_in_mid_gap_eV": -1.1, "growth_for_these_energies": {"favours_the_defect": "most", "chemical_potentials_from_elements_at_0_K_eV": {"Nb": -0.12, "Hf": -2.87}, "in_equilibrium_with": ["solid SrNbO₃ from the Materials Project"]}, "unpaired_electrons": {"+1": 0, "0": 1, "-1": 2, "-2": 3}, "capture_of_a_carrier": {"charge_before": 0, "captures": "hole", "zero_phonon_line_eV": 4.48, "relaxation_energy_eV": 1.01, "mean_phonon_energy_meV": 85, "huang_rhys_factor": 11.9, "classical_barrier_to_nonradiative_capture_eV": 2.99, "emission_peak_if_radiative_eV": 3.47, "emission_width_at_300_K_eV": 0.72}}, "structure": {"cell": {"a": 5.742, "c": 8.295}, "sites": [["Sr", "4b", 0, 0.5, 0.25], ["Hf", "4c", 0, 0, 0], ["O", "4a", 0, 0, 0.25], ["O", "8h", 0.1958, 0.6958, 0]], "relaxed_in": "r²SCAN", "starting_structure": "a calculated one from the Materials Project"}, "ground_state": {"method": "r²SCAN", "program": "our DFT code", "energy_above_hull_meV_per_atom": 7, "magnetic_order": "none"}, "notes_on_the_results": {"notes": ["The perfect crystal gains by a distortion that a defect or a carrier set off in another calculation, so it is probably unstable at 0 K, and these numbers are for the undistorted form.", "Aligned by the mean electrostatic potential, HSE06's valence-band top lies 0.71 eV below r²SCAN's, and its conduction-band bottom 0.36 eV above r²SCAN's, whose gap is 4.66 eV with the supercell's settings. These values leave out spin–orbit coupling, which narrows the ground state's gap by 0.12 eV. Unless it is said below, a deep level stays put while those edges move, so its depth changes by that edge's shift.", "The formation energies and levels are from single points in our DFT code with r²SCAN, at the same k-point, on the structures that VASP relaxed: the perfect cell's and the defect's at charges of +1, 0, −1, −2 and −3. The elements' energies are our DFT code's too, as the chemical potentials are. The structures, the spins, the orbitals that decide which states count and the relaxation that follows a capture are VASP's. So are r²SCAN's own gap and band edges above, and the energy by which the perfect crystal traps a carrier, which therefore compares only roughly with the energies here.", "At a charge of +1, it has 6 O at 2.02 Å, where Hf had 6 O at 2.08 Å. At a charge of 0, with one unpaired electron and 82% of the atoms' spin on one Nb, it has 6 O at 2.03 to 2.10 Å, where Hf had 6 O at 2.08 Å. At a charge of −1, with two unpaired electrons and 85% of the atoms' spin on one Nb, it has 6 O at 2.11 to 2.16 Å, where Hf had 6 O at 2.08 Å. At a charge of −2, with three unpaired electrons and 81% of the atoms' spin on one Nb, it has 6 O at 2.18 Å, where Hf had 6 O at 2.08 Å.", "Where a closed shell's last filled and first empty orbitals lay close in energy and were at least partly localised, our DFT code relaxed it in r²SCAN both without spin and as a triplet. For the charge of −3, where they lay 0.29 eV apart, the triplet puts an electron into the conduction band, and so isn't counted as a state of the defect; its total energy is 0.82 eV lower than the closed shell's. With the true, wider gap the defect might hold such a triplet, so the spin at −3 is unsure in r²SCAN. No state with opposed spins and no net moment was sought.", "For the charge of −3 the higher spin is passed over only for how its spread carriers are counted. With the true, wider gap the defect might hold them otherwise than in r²SCAN, and that spin might then be the lower. So the energy at a charge of −3 turns on that, and isn't settled.", "At a charge of 0 the defect can capture a hole from the valence-band top, which frees 4.48 eV. The atoms then move, by 1.4 amu^½ Å in mass-weighted distance, and give 1.01 eV to phonons, so the emission peaks at 3.47 eV. Of that relaxation, 0.46 eV is the correction for the cell's size, mostly for the ions' polarisation beyond it. The motion and its forces are only those within the cell. By the forces that set off that motion, the phonons' mean energy is 85 meV, and so the Huang–Rhys factor is 12. That makes the band 0.69 eV wide at half its height in the cold, and 0.72 eV at 300 K. The two states' parabolas cross 3.0 eV up, which is the classical barrier to capture without light. Any error in HSE06's gap passes into these energies. Stiff modes rule the phonons' mean energy, so the Huang–Rhys factor is a lower bound. The hole is taken from its band's edge, though by this method it first traps itself in this crystal, by 0.49 eV, which would lower the zero-phonon line by as much. In our tests in GaN, this method's emission peaks were 0.15 to 0.9 eV too low.", "These numbers aren't settled, and are only for information. With the Fermi level at the valence-band top, the formation energy came out at 17.37 eV at a charge of −3.", "O₂ is taken as no richer than at 1000 K and 1 bar, and all else is at 0 K. With the Fermi level less than 3.96 eV above the valence-band top, or less than 0.33 eV below the conduction-band bottom, its energy is below zero, so it would form until it had pushed the Fermi level back.", "The level (−1/−2) lies inside r²SCAN's own conduction band, and would leave the gap if it moved with that edge to HSE06's. Each charge's spin was chosen in PBEsol, unless a triplet was run as above, and at a k-point that splits degenerate levels, so a higher one may be the true one. Only the nearest neighbours are listed, so longer bonds may be left out. HSE06 often makes so wide a gap too narrow, by a few tenths of an eV or, in the widest, by over 2 eV, so levels may lie further from one edge or both than is given, and one just inside the true gap may be missed. The edges' error also passes into the formation energies of charged states, and of those with a shallow or localised carrier.", "The remaining notes are on the crystal's structure and ground state.", "The crystal lies 7 meV per atom above another structure of this formula, one from the Materials Project in space group Pnma."]}, "run_times": {"this_property": ["Our DFT code, HSE06 single point with band energies (10 atoms, 75 k-points, bands at 2 k-points): 29 s on 16 vCPUs (AMD EPYC).", "Our DFT code, r²SCAN single point with band energies (10 atoms, 5×5×5 k-mesh, bands at 4 k-points): 9 s on 4 vCPUs (AMD EPYC).", "Our DFT code, r²SCAN DFPT Γ-point phonons, permittivity and Born charges with their ground state (10 atoms, 75 k-points, further k-points of its own for the field's response): 50 s on 4 vCPUs (Intel Xeon 6975P-C).", "pydefect, finite-size charge corrections, 23 runs: 1 to 3 s each on 4 vCPUs, summing to 46 s.", "Our DFT code, r²SCAN relaxation of a supercell's atoms, to compare its spins, 2 runs (60 atoms, 1 k-point): 2.3 min (3 steps) and 21 min (spin-polarised, 15 steps) on 4 vCPUs (Intel Xeon).", "Our DFT code, r²SCAN single point, 6 runs (60 atoms, 1 k-point): from 17 s (charged cell) to 48 s (spin-polarised) on 4 vCPUs (Intel Xeon), summing to 3.1 min.", "Its runs, timed or not, include those on the perfect crystal, and any on an element, but not those behind its hull of competing phases."]}}